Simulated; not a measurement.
{"formula": "KEuPdO3", "space_group": "C2/m", "property": "infrared spectrum", "method": {"name": "PBEsol+U (U = 8.8 eV on Eu), from the harmonic vibrations at Γ and the Born charges", "program": "dft", "known_error": "In our tests of r²SCAN on 200 measured infrared and Raman lines of 41 crystals, half of the frequencies were within 1.6% and nine in ten within 7%, soft ones worst, but no intensity was compared with a measurement; none of those tests was on a magnet or was in PBEsol+U."}, "notes": ["By symmetry, the optical modes are 12Ag + 6Bg, seen in Raman spectra alone; and 5Au + 10Bu, seen in infrared spectra alone.", "Only a few kinds of bond are examined in naming a mode's motion, so it may also stretch others.", "The lines are at their harmonic, transverse frequencies. Stability away from Γ wasn't calculated. Intensities are areas, averaged over directions and for a mole of the formula as it's written. A relative one has the largest as 100, and is null where symmetry forbids the line. Brackets give the direction of the field that is absorbed. Only the main shares of the kinetic energy are given.", "The remaining notes are on the crystal's structure and ground state.", "r²SCAN puts Eu's filled 4f levels too high, which narrows the gap of a compound of divalent Eu or closes it, and its volume can be 5% too small. It also binds trivalent Eu too weakly, by about 0.6 eV for each Eu atom beyond its usual error, in our test against measurement.", "Beside the open 4f shell of trivalent Ce, Eu or Yb, the gap in r²SCAN usually opens at the 4f levels, and was 4 to 8 times too narrow in our tests on five oxides.", "r²SCAN can choose the wrong magnetic order, or give one to a crystal that really has none."], "caution": "Some of these results are doubtful; see the notes after them.", "values": {"infrared_active_lines": 15, "strongest_line_cm-1": 696, "its_intensity_km_per_mol": 976, "total_intensity_km_per_mol": 3590, "highest_polar_longitudinal_frequency_cm-1": 753, "lines": [{"frequency_cm-1": 82, "symmetry": "Bg", "relative_intensity": null, "raman_active": true, "kinetic_energy": "Eu 62%, K 18%"}, {"frequency_cm-1": 93, "symmetry": "Au (∥ b)", "relative_intensity": 0, "raman_active": false, "kinetic_energy": "K 75%, Eu 24%"}, {"frequency_cm-1": 93, "symmetry": "Ag", "relative_intensity": null, "raman_active": true, "kinetic_energy": "Eu 73%"}, {"frequency_cm-1": 102, "symmetry": "Bg", "relative_intensity": null, "raman_active": true, "kinetic_energy": "K 79%"}, {"frequency_cm-1": 104, "symmetry": "Ag", "relative_intensity": null, "raman_active": true, "kinetic_energy": "Pd 68%"}, {"frequency_cm-1": 111, "symmetry": "Bg", "relative_intensity": null, "raman_active": true, "kinetic_energy": "Pd 55%, Eu 30%"}, {"frequency_cm-1": 124, "symmetry": "Au (∥ b)", "relative_intensity": 24, "raman_active": false, "kinetic_energy": "Pd 44%, Eu 31%"}, {"frequency_cm-1": 126, "symmetry": "Bu (⊥ b)", "relative_intensity": 0, "raman_active": false, "kinetic_energy": "K 73%, Eu 24%"}, {"frequency_cm-1": 132, "symmetry": "Ag", "relative_intensity": null, "raman_active": true, "kinetic_energy": "Pd 62%, K 34%"}, {"frequency_cm-1": 137, "symmetry": "Bu (⊥ b)", "relative_intensity": 12, "raman_active": false, "kinetic_energy": "Pd 50%, K 36%"}, {"frequency_cm-1": 144, "symmetry": "Ag", "relative_intensity": null, "raman_active": true, "kinetic_energy": "K 54%, Pd 24%, Eu 18%"}, {"frequency_cm-1": 170, "symmetry": "Bu (⊥ b)", "relative_intensity": 5, "raman_active": false, "kinetic_energy": "K 55%, Eu 24%"}, {"frequency_cm-1": 177, "symmetry": "Ag", "relative_intensity": null, "raman_active": true, "kinetic_energy": "K 54%, O 29%"}, {"frequency_cm-1": 178, "symmetry": "Bu (⊥ b)", "relative_intensity": 14, "raman_active": false, "kinetic_energy": "Pd 51%, Eu 30%"}, {"frequency_cm-1": 185, "symmetry": "Ag", "relative_intensity": null, "raman_active": true, "kinetic_energy": "Eu 44%, K 32%, O 24%"}, {"frequency_cm-1": 216, "symmetry": "Ag", "relative_intensity": null, "raman_active": true, "kinetic_energy": "O 44%, Eu 40%"}, {"frequency_cm-1": 249, "symmetry": "Bg", "relative_intensity": null, "raman_active": true, "kinetic_energy": "O 100%"}, {"frequency_cm-1": 257, "symmetry": "Bu (⊥ b)", "relative_intensity": 17, "raman_active": false, "kinetic_energy": "O 88%"}, {"frequency_cm-1": 270, "symmetry": "Au (∥ b)", "relative_intensity": 7, "raman_active": false, "kinetic_energy": "O 95%"}, {"frequency_cm-1": 281, "symmetry": "Ag", "relative_intensity": null, "raman_active": true, "kinetic_energy": "O 95%"}, {"frequency_cm-1": 300, "symmetry": "Bu (⊥ b)", "relative_intensity": 15, "raman_active": false, "kinetic_energy": "O 97%"}, {"frequency_cm-1": 307, "symmetry": "Au (∥ b)", "relative_intensity": 25, "raman_active": false, "kinetic_energy": "O 93%"}, {"frequency_cm-1": 328, "symmetry": "Bu (⊥ b)", "relative_intensity": 20, "raman_active": false, "kinetic_energy": "O 94%"}, {"frequency_cm-1": 339, "symmetry": "Bg", "relative_intensity": null, "raman_active": true, "kinetic_energy": "O 93%"}, {"frequency_cm-1": 349, "symmetry": "Ag", "relative_intensity": null, "raman_active": true, "kinetic_energy": "O 98%"}, {"frequency_cm-1": 360, "symmetry": "Bu (⊥ b)", "relative_intensity": 14, "raman_active": false, "kinetic_energy": "O 88%"}, {"frequency_cm-1": 392, "symmetry": "Ag", "relative_intensity": null, "raman_active": true, "kinetic_energy": "O 96%"}, {"frequency_cm-1": 490, "symmetry": "Bu (⊥ b)", "relative_intensity": 99, "raman_active": false, "kinetic_energy": "O 86%", "motion": "stretches Pd–O"}, {"frequency_cm-1": 506, "symmetry": "Ag", "relative_intensity": null, "raman_active": true, "kinetic_energy": "O 87%", "motion": "stretches Pd–O"}, {"frequency_cm-1": 545, "symmetry": "Bu (⊥ b)", "relative_intensity": 16, "raman_active": false, "kinetic_energy": "O 100%", "motion": "stretches Pd–O"}, {"frequency_cm-1": 558, "symmetry": "Ag", "relative_intensity": null, "raman_active": true, "kinetic_energy": "O 100%", "motion": "stretches Pd–O"}, {"frequency_cm-1": 689, "symmetry": "Bg", "relative_intensity": null, "raman_active": true, "kinetic_energy": "O 86%", "motion": "stretches Pd–O"}, {"frequency_cm-1": 696, "symmetry": "Au (∥ b)", "relative_intensity": 100, "raman_active": false, "kinetic_energy": "O 86%", "motion": "stretches Pd–O"}]}, "structure": {"cell": {"a": 13.132, "b": 3.923, "c": 7.329, "beta": 104.64}, "sites": [["K", "4i", 0.1433, 0, 0.0639], ["Eu", "4i", 0.1509, 0, 0.577], ["Pd", "4i", 0.494, 0, 0.7229], ["O", "4i", 0.0057, 0, 0.3073], ["O", "4i", 0.3323, 0, 0.6321], ["O", "4i", 0.3477, 0, 0.2223]], "relaxed_in": "r²SCAN", "starting_structure": "a measured one from the Crystallography Open Database"}, "ground_state": {"method": "r²SCAN", "program": "dft", "energy_above_hull_meV_per_atom": 0, "magnetic_order": "ferromagnetic", "kind_of_order_is_decided_in_this_method": false}, "notes_on_the_results": {"notes": ["In r²SCAN the gap is under 0.3 eV, so the crystal was relaxed again in PBEsol+U, with a U of 8.8 eV on Eu. These results are for that crystal, and the structure that is given is the one from which it began. The new cell is 1.8% smaller, and its gap on the k-mesh is 0.62 eV.", "The second strongest line, at 490 cm⁻¹, is 99% as strong as the strongest, so a small error could make them change places.", "The Born charges, as means over directions and each element's atoms, are 1.30 for K, 3.85 for Eu, 1.29 for Pd and −2.15 for O. A line's dipole needn't follow from the mean Born charges, since their principal values run from 1.09 to 1.61 for K, from 2.75 to 4.75 for Eu, from −0.56 to 2.43 for Pd and from −3.84 to −0.99 for O.", "The remaining notes are on the crystal's structure and ground state.", "Its Eu has a moment of about 6 μB, which marks it as trivalent, or nearly so. The real trivalent ion has no moment in its ground state, since its orbital moment, which is left out here, cancels its spin. r²SCAN also puts its one empty majority-spin 4f level at or just above the Fermi level, which closes any real gap or makes it far too narrow.", "The magnetic order is undecided, since the lowest states are too close to rank with confidence."]}, "run_times": {"this_property": ["PBEsol+U single point, 5 runs (12 atoms, spin-polarised): from 9 s (36 k-points, light settings) to 42 s (225 k-points) on 4 vCPUs (AMD EPYC), summing to 96 s.", "PBEsol+U single point (12 atoms, 288 k-points, spin-polarised): 17 s on 16 vCPUs (AMD EPYC).", "PBEsol+U search for the lowest filling of the orbitals, 2 runs (12 atoms, 16 k-points, spin-polarised, light settings): 10 to 45 s each on 4 vCPUs (AMD EPYC).", "PBEsol+U relaxation (12 atoms, 120 k-points, spin-polarised, 6 steps): 20 s on 16 vCPUs (AMD EPYC).", "PBEsol+U single point with band energies, 2 runs (12 atoms, 225 k-points, spin-polarised): 14 s (bands at 32 k-points) and 31 s (bands at 228 k-points) on 16 vCPUs (AMD EPYC).", "PBEsol+U DFPT Γ-point phonons, permittivity and Born charges with their ground state (12 atoms, 128 k-points, spin-polarised): 39 min on 16 vCPUs (AMD EPYC).", "Together these used 11 vCPU-hours."]}}